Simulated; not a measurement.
{"formula": "Mg4RhGa", "space_group": "I4/mcm", "property": "relaxed structure and formation energy", "method": {"name": "r²SCAN", "program": "dft", "known_error": "On alloys and other crystals with few anions or none in our tests, it missed measured formation enthalpies by 0.05 eV per atom and volumes by 1.5% on average. Its competing phases and elements may have used any of our builds. Put on one zero, their energies agreed within 0.13 meV per atom in nine of ten, but about one magnetic run in fifty ended in another state."}, "notes": ["A learned potential took the relaxation's first steps, and DFT finished it. No distortion of lower symmetry was looked for, except any that an order of spins or orbitals brings, so the crystal may be unstable against one.", "The hull is built from a list of measured and predicted phases of these elements, in the same method. Most of those were relaxed by a learned potential and then loosely by DFT, which in a few left the potential's cell as it was.", "In our tests the cohesive energies of 22 transition metals missed by 0.4 eV per atom on average, and a compound carries its elements' errors in proportion.", "The states at the Fermi level are averaged over about 0.1 eV.", "The formation energy is relative to hcp Mg, fcc Rh and α-Ga.", "Our list of phases has no other structure of this formula, so none was compared."], "structure": {"cell": {"a": 6.51, "c": 10.872}, "sites": [["Mg", "16l", 0.1726, 0.6726, 0.1377], ["Rh", "4a", 0, 0, 0.25], ["Ga", "4c", 0, 0, 0]], "relaxed_in": "r²SCAN", "before_relaxation": {"source": "a calculated one from the Alexandria database", "space_group": "I4/mcm", "cell": {"a": 6.603, "c": 10.8}, "sites": [["Mg", "16l", 0.1691, 0.6691, 0.1378], ["Rh", "4a", 0, 0, 0.25], ["Ga", "4c", 0, 0, 0]]}}, "values": {"formation_energy_eV_per_atom": -0.295, "energy_above_hull_meV_per_atom": 66, "cohesive_energy_eV_per_atom": 2.82, "band_gap_eV": 0.0, "states_at_fermi_level_per_eV_per_atom": 0.33, "unenhanced_sommerfeld_coefficient_mJ_per_K2_per_mol_of_atoms": 0.78, "density_g_per_cm3": 3.89, "volume_Å3_per_atom": 19.2, "magnetic_order": "none", "dimensions_of_bonding": 3, "is_polar": false, "nearest_neighbours_Å": {"Mg–Rh": 2.7, "Rh–Ga": 2.72}, "neighbours": {"Mg": "2 Rh at 2.70 Å, 9 Mg at 2.83 to 3.41 Å and 2 Ga at 2.84 Å", "Rh": "8 Mg at 2.70 Å and 2 Ga at 2.72 Å", "Ga": "2 Rh at 2.72 Å and 8 Mg at 2.84 Å"}, "lowest_mixture_of_other_formulas": [{"formula": "Mg3RhGa", "space_group": "Cmcm", "share_of_atoms": 0.833, "formation_energy_eV_per_atom": -0.434, "structure_is_by_analogy": true}, {"formula": "Mg", "share_of_atoms": 0.167}], "energy_above_that_mixture_meV_per_atom": 66}, "notes_on_the_results": {"notes": ["No lower state came from starting with parallel or opposed spins."]}, "run_times": {"relaxation_and_ground_state": ["The learned potential PET-MAD, first guess at the structure, which DFT may not use (12 atoms): 9 s on 4 vCPUs (Intel Xeon).", "r²SCAN single point, 6 runs (12 atoms): from 14 s (144 k-points, light settings) to 38 s (144 k-points, spin-polarised, light settings) on 4 vCPUs (Intel Xeon), summing to 2.4 min.", "r²SCAN single point, 4 runs (24 atoms, 72 k-points, spin-polarised, light settings): 12 to 18 s each on 16 vCPUs (Intel Xeon), summing to 59 s.", "r²SCAN relaxation (12 atoms, 200 k-points, 6 steps): 8 s on 16 vCPUs (AMD EPYC).", "r²SCAN single point with band energies (12 atoms, 200 k-points, bands at 100 k-points): 9 s on 16 vCPUs (Intel Xeon).", "Together these used 30 vCPU-minutes."]}}